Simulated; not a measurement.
{"formula": "Ag3NbS4", "space_group": "P-43m", "property": "point defect", "of": {"defect": "Nb on Ag's site"}, "method": {"name": "DD-RSH-CAM supercell at one k-point, with the atoms held where r²SCAN+rVV10 left them after a search in PBEsol, and corrected for its size", "program": "VASP 6.6.1, with our DFT code for the band gap and the permittivities, and pydefect 0.10.1 for the correction"}, "notes": ["Charges from +4 to −2 were calculated, in a supercell of 48 atoms whose images lie 10.4 Å apart. There, at one mean-value k-point, away from Γ, VASP relaxed 25 defect structures with PBEsol, and then, with r²SCAN+rVV10, the best at each charge that the defect held. A relaxation stops, often at its first step in the second functional, once it is predicted to gain under 4 meV more in the first or 8 meV in the second, and that gain is counted. One that runs out of steps may have up to 50 meV left. The size correction (after Kumagai and Oba) uses a static permittivity of 5.2.", "VASP then ran DD-RSH-CAM on five of the defect's structures and on the perfect cell, with the atoms held. Those are the states that were stable in r²SCAN or might become so, with any other spin that lay lowest in PBEsol but that neither of the two could hold, and the hybrid hasn't tested any other charge. The valence-band top is the perfect cell's highest level, moved by r²SCAN's step from its k-point to the true top, and the gap of 3.4 eV is DD-RSH-CAM's by our DFT code. DD-RSH-CAM's share of exact exchange falls from 100% at short range to 21% at long range, which is the inverse of the crystal's electronic permittivity, and is half way between at 0.4 Å. Where a band edge is made of d levels whose shell isn't full, DD-RSH-CAM's gap can be far too wide: by 1 to 3 eV in the monoxides from MnO to NiO (Liu et al., 2020, J. Phys.: Condens. Matter 32, 015502). In our tests it is 0.7 eV too wide in TiO₂, whose shell is empty, and in LiCoO₂, whose cobalt has no moment, it is 6.5 eV where HSE06 gives 4.2.", "Where Nb has a partly filled d or f shell, its levels are less sure, since its structures and spins come from semilocal functionals, and a hybrid too can misplace such a shell.", "Each charge's spin was chosen at a k-point that splits degenerate levels, and in PBEsol unless another came close there, so a higher one may be the true one. Only the nearest neighbours are listed, so longer bonds may be left out.", "The remaining notes are on the crystal's structure and ground state.", "r²SCAN+rVV10 puts Cu's and Ag's filled d levels too high, so such a compound's gap is typically 0.6 to 1.1 eV too narrow, and can close."], "values": {"host_band_gap_eV": 3.39, "stable_charges": [1, 0, -1], "transition_levels": [{"charges": "+1/0", "above_valence_band_eV": 1.25, "below_conduction_band_eV": 2.15}, {"charges": "0/-1", "above_valence_band_eV": 2.85, "below_conduction_band_eV": 0.55}]}, "structure": {"cell": {"a": 5.988}, "sites": [["Ag", "3c", 0, 0.5, 0.5], ["Nb", "1b", 0.5, 0.5, 0.5], ["S", "4e", 0.2741, 0.2741, 0.2741]], "relaxed_in": "r²SCAN+rVV10", "starting_structure": "a calculated one, made by putting other elements into a structure from the Materials Project or the Crystallography Open Database and relaxing it with the learned potential PET-OMat"}, "ground_state": {"method": "r²SCAN+rVV10", "program": "our DFT code", "energy_above_hull_meV_per_atom": 41, "magnetic_order": "none"}, "notes_on_the_results": {"notes": ["As the Fermi level rises through the gap, the defect's charge goes from +1 to 0, then −1. (+1/0) lies 1.25 eV above the valence-band top and 2.15 eV below the conduction-band bottom. (0/−1) lies 2.85 eV above the valence-band top and 0.55 eV below the conduction-band bottom.", "Counting from the valence-band top, the study from r²SCAN+rVV10's energies, in HSE06's gap of 2.6 eV, has (+1/0) at 0.91 eV; (0/−1) at 2.15 eV. That puts (+1/0) 1.65 eV and (0/−1) 0.41 eV below HSE06's conduction-band bottom.", "At a charge of +1, with one unpaired electron and 81% of the atoms' spin on three Nb, it has 4 S at 2.39 Å and 2 Nb at 3.01 Å, where Ag had 4 S at 2.52 Å and 2 Nb at 2.99 Å. At a charge of 0, it has 4 S at 2.38 Å and 2 Nb at 3.02 Å, where Ag had 4 S at 2.52 Å and 2 Nb at 2.99 Å. At a charge of −1, with one unpaired electron and 76% of the atoms' spin on one Nb, it has 4 S at 2.39 Å and 2 Nb at 3.01 Å, where Ag had 4 S at 2.52 Å and 2 Nb at 2.99 Å."], "on_the_method": {"known_error": "This sort of defect wasn't checked systematically, but donors' levels deeper than 0.1 eV were 0.4 eV from measured ones on average, and anion vacancies' 0.2 eV."}}, "run_times": {"this_property": ["Our DFT code, r²SCAN DFPT permittivity and Born charges with their ground state (8 atoms, 5×5×5 k-mesh, further k-points of its own for the field's response): 23 s on 4 vCPUs (AMD EPYC).", "Our DFT code, RPA@r²SCAN dielectric matrix at one q-point with its ground state (8 atoms, 4 k-points, 896 empty bands, 150 eV screening cutoff): 11 s on 16 vCPUs (AMD EPYC).", "Our DFT code, DD-RSH-CAM single point (8 atoms, 54 k-points): 20 s on 16 vCPUs (AMD EPYC).", "Our DFT code, DD-RSH-CAM's screened stand-in single point with band energies (8 atoms, 54 k-points, bands at 2 k-points): 60 s on 16 vCPUs (Intel Xeon).", "Our DFT code, r²SCAN single point, 2 runs (8 atoms): 8 s (54 k-points) and 12 s (256 k-points) on 4 vCPUs (AMD EPYC).", "Our DFT code, r²SCAN single point with band energies, 2 runs (8 atoms, 54 k-points): 11 s (bands at 19 k-points) and 13 s (bands at 13 k-points) on 4 vCPUs (AMD EPYC).", "Our DFT code, HSE06 single point with band energies (8 atoms, 54 k-points, bands at 2 k-points): 43 s on 16 vCPUs (AMD EPYC).", "Our DFT code, r²SCAN single point with band energies (8 atoms, 5×5×5 k-mesh, bands at 4 k-points): 6 s on 4 vCPUs (Intel Xeon).", "Our DFT code, r²SCAN DFPT Γ-point phonons, permittivity and Born charges with their ground state (8 atoms, 5×5×5 k-mesh, further k-points of its own for the field's response): 26 s on 16 vCPUs (AMD EPYC).", "pydefect, finite-size charge corrections, 28 runs: 2 to 4 s each on 4 vCPUs (AMD EPYC), summing to 75 s.", "Its runs, timed or not, include those on the perfect crystal, and the semilocal search for the defect's structures."]}}